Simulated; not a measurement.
{"formula": "SrLaScO4", "space_group": "Cmc2_1", "property": "Seebeck coefficient against doping and temperature", "of": {"carriers": "holes"}, "method": {"name": "Boltzmann equation at a constant relaxation time, on r²SCAN's bands with spin–orbit coupling", "program": "The DFT code and BoltzTraP2 26.3.1", "known_error": "In our only tests with gaps over 1 eV in r²SCAN, on three oxides and TiCoSb, whose gaps reach 2.2 eV, it fell short of all 14 measured coefficients, typically by a third."}, "notes": ["BoltzTraP2 interpolated the bands from 136 k-points that symmetry leaves distinct, and misses further points near the edges by about 1 meV.", "Each mass is that of one parabolic band with as many holes and the same conductivity or Seebeck coefficient.", "While one sign of carrier conducts, the coefficient depends on how the relaxation time changes with energy, and not on its length. The second set of values has scattering in proportion to the density of states, which in doped crystals missed measurements by more, nearly always falling short, and sometimes had the wrong sign.", "Doping only moves the Fermi level in the static crystal's bands, which is crude at 10²¹ per cm³. Phonon drag and polarons are left out, and whether the crystal can be so doped or so heated isn't calculated.", "The remaining notes are on the crystal's structure and ground state.", "The gap in r²SCAN is typically 20 to 30% too narrow, by our tests."], "caution": "Some of these results are doubtful; see the notes after them.", "structure": {"cell": {"a": 5.686, "b": 12.434, "c": 5.841}, "sites": [["Sr", "4a", 0, 0.1052, 0], ["La", "4a", 0, 0.3916, 0.0285], ["Sc", "4a", 0, 0.2463, 0.5162], ["O", "4a", 0, 0.0832, 0.5735], ["O", "4a", 0, 0.4274, 0.4333], ["O", "8b", 0.2462, 0.2704, 0.7685]], "relaxed_in": "r²SCAN", "starting_structure": "a calculated one from the Materials Project"}, "values": {"net_doping_per_cm3": [1e+18, 1e+19, 1e+20, 1e+21], "seebeck_coefficient_microvolt_per_K": {"300 K": [603, 406, 218, 98], "600 K": [740, 541, 346, 172], "900 K": [807, 609, 411, 222]}, "seebeck_coefficient_with_scattering_by_density_of_states_microvolt_per_K": {"300 K": [526, 329, 142, -14], "600 K": [644, 446, 250, 67], "900 K": [716, 518, 320, 130]}, "seebeck_coefficient_by_axis_microvolt_per_K": {"a": {"300 K": [595, 398, 208, 82], "600 K": [725, 527, 332, 159], "900 K": [798, 600, 403, 215]}, "b": {"300 K": [680, 487, 334, 235], "600 K": [856, 658, 460, 263], "900 K": [876, 678, 480, 280]}, "c": {"300 K": [615, 418, 231, 104], "600 K": [744, 546, 350, 171], "900 K": [803, 605, 407, 215]}}, "conductivity_over_relaxation_time_1e18_per_ohm_m_s": {"300 K": [0.018, 0.18, 1.7, 10], "600 K": [0.0088, 0.088, 0.85, 6.7], "900 K": [0.0053, 0.053, 0.52, 4.6]}, "conductivity_over_relaxation_time_by_axis_1e18_per_ohm_m_s": {"a": {"300 K": [0.036, 0.36, 3.3, 17], "600 K": [0.016, 0.16, 1.5, 11], "900 K": [0.0089, 0.089, 0.88, 7.5]}, "b": {"300 K": [0.0012, 0.012, 0.11, 1.6], "600 K": [0.0016, 0.016, 0.16, 1.7], "900 K": [0.0015, 0.015, 0.15, 1.4]}, "c": {"300 K": [0.018, 0.18, 1.7, 11], "600 K": [0.0092, 0.092, 0.9, 7.2], "900 K": [0.0056, 0.056, 0.55, 4.8]}}, "fermi_level_below_the_valence_band_top_eV": {"300 K": [-0.12, -0.06, 0.01, 0.1], "600 K": [-0.32, -0.2, -0.08, 0.05], "900 K": [-0.56, -0.38, -0.2, -0.02]}, "conductivity_mass_in_electron_masses": {"300 K": [1.5, 1.5, 1.7, 2.8], "600 K": [3.2, 3.2, 3.3, 4.2], "900 K": [5.3, 5.3, 5.4, 6.1]}, "seebeck_mass_in_electron_masses": {"300 K": [2.3, 2.4, 2.4, 3.5], "600 K": [3.4, 3.4, 3.4, 3.8], "900 K": [3.8, 3.8, 3.8, 3.9]}, "highest_power_factor_over_relaxation_time_1e10_W_per_m_K2_s": {"300 K": 9.7, "600 K": 20, "900 K": 23}, "doping_at_that_power_factor_per_cm3": {"300 K": 1e+21, "600 K": 1e+21, "900 K": 1e+21}, "seebeck_coefficient_at_that_power_factor_microvolt_per_K": {"300 K": 98, "600 K": 172, "900 K": 222}, "with_a_coefficient_of_at_least_100_microvolt_per_K": {"highest_power_factor_over_relaxation_time_1e10_W_per_m_K2_s": {"300 K": 9.6}, "doping_at_that_power_factor_per_cm3": {"300 K": 9e+20}, "seebeck_coefficient_at_that_power_factor_microvolt_per_K": {"300 K": 100}}, "gap_of_these_bands_eV": 4.23}, "ground_state": {"method": "r²SCAN", "program": "dft", "energy_above_hull_meV_per_atom": 33, "magnetic_order": "none"}, "notes_on_the_results": {"notes": ["The bands have a gap of 4.23 eV, against a gap of 4.23 eV without spin–orbit coupling. r²SCAN puts empty f bands too low and filled ones too high, so these results would be unreliable if the narrow f bands of La lay near a band edge, which this calculation doesn't tell.", "Within 0.3 eV of their top, the valence bands have maxima at the zone-boundary point k = (0, 1, 0) (one valley), at Γ (one valley, 0.11 eV lower), at a point near k = (0.25, 0, 0.5) (2 valleys, in one spin–orbit branch, 0.21 eV lower), at a point near k = (0.18, 0.99, 0.5) (2 valleys, 0.21 eV lower) and further off at other points. Here k is in the reciprocal axes of the conventional cell. Valleys with a barrier of under 15 meV between them count as one. Where the coupling parts the spins, a valley that is named for a point may lie beside it.", "The values without an axis are for grains of all orientations side by side. It can conduct under 5% as well along b as it does at best, so the coefficient there is of little use.", "The highest power factor is sought among the dopings of 10¹⁷ to 10²¹ per cm³ that give the coefficient the carriers' own sign, and leave the Fermi level within 0.5 eV of the gap. At 300, 600 and 900 K it is still rising at one of those limits. At 300 K its coefficient is under 100 μV/K in size, so the carriers' own conduction of heat would leave a poor thermoelectric."]}, "run_times": {"this_property": ["r²SCAN+SOC single point with band energies, 3 runs (14 atoms, 48 k-points): from 16 s (bands at 43 k-points) to 39 s (bands at 42 k-points) on 16 vCPUs, summing to 76 s.", "BoltzTraP2, band interpolation and Boltzmann transport (14 atoms, 50 bands, 136 irreducible k-points): 15 s on 4 vCPUs (Intel Xeon).", "BoltzTraP2, band interpolation and search for valleys (14 atoms, 50 bands, 136 irreducible k-points): 3 s on 4 vCPUs (Intel Xeon).", "Together these used 21 vCPU-minutes."]}}